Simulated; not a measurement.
{"material": "AlN with Gd on 16.7% of the cation sites, stress-free", "wanted": "its permittivity, stiffness and piezoelectric constants", "series": ["AlN with 8 X on cation sites, in a cell of 48 formula units, stress-free: the element X changes", "AlN with n Gd on cation sites, in a cell of 48 formula units, stress-free: the number n changes", "Wurtzites with 8 Gd on cation sites, in a cell of 48 formula units, stress-free: the host changes"], "method": "Plane-wave PAW DFT in our DFT code, at 0 K, in a neutral periodic cell of 48 formula units, Al40Gd8N48, with a smooth cutoff centred at 570 eV (510 in HSE06). Structures were searched with the learned potential PET-MAD, and relaxed on the forces of r²SCAN+rVV10. The cations are in one fixed quasi-random arrangement. The cell's a and c are relaxed, and it keeps its hexagonal shape. The 4f shell of Gd is held in the core. Values in r²SCAN, PBEsol, LDA and HSE06 are each relaxed again in that functional, on its own lattice. Gaps are between the last filled and the first empty level on four k-points that include Γ, after a search for lower electronic states. Optical permittivities and Born charges are by perturbation theory, on k-points that our DFT code refines. The ions' harmonic response, the stiffness and the Berry phases are by finite differences on the k-point (¼, ¼, ¼), and in HSE06 on those four points.", "definitions": "Permittivities are relative and at fixed strain, stiffnesses are at fixed field, and piezoelectric constants are the proper ones. All are those of one domain, with no part from moving walls, hopping defects or a change of phase. Axis 3 is c, from a cation to the anion that it bonds along c, and the tensors are averaged about it. d33f = e33/C33 and e31f = e31 − e33·C13/C33 are a clamped film's, kt² = e33²/(e33² + ε₀·ε33·C33), and the sound speed is the longitudinal one at open circuit. The effective polar frequency is that at which one vibration with all the Born charges' strength would give the ions' part of the permittivity. The shifts are means along axis 3, for a field or a strain along it, and linearity is tested only there. Coordinations are Hoppe's effective ones.", "known_errors": ["Mean errors of r²SCAN+rVV10 against measurements at room temperature, with marks that were set beforehand: undoped wurtzites' stiffness, 5% on 15 values (mark 10%); undoped wurtzites' piezoelectric constants, 17% on 6 values (mark 20%); undoped wurtzites' static permittivity, 8% on 5 values (mark 15%); AlScN's stiffness, 5% on 14 values (mark 10%) and 8% on 6 changes with doping (mark 50%); AlScN's piezoelectric constants e, 10% on 11 values (mark 20%) and 22% on 2 changes with doping (mark 50%); AlScN's piezoelectric constants d, 13% on 7 values (mark 30%); d33 in wurtzite alloys other than AlScN, 57% on 4 values (mark 30%), which misses; their gain in d33, 37% on 6 changes with doping (mark 50%); AlN alloys' coupling, 36% on 7 values (mark 30%) and 65% on 2 changes with doping (mark 50%), which misses; AlN alloys' sound speed, 6% on 5 values (mark 7%) and 20% on 3 changes with doping (mark 50%); AlN alloys' static permittivity, 19% on 8 values (mark 20%); wurtzites' optical permittivity, 12% on 11 values (mark 10%) and 37% on 5 changes with doping (mark 50%), which misses.", "For AlN and its alloys alone, the sizes were off by these amounts: static permittivity −35 to +15% (9 values); constants e −13 to +24% (14 values); constants d −22 to +28% (9 values); coupling −4 to +94% (7 values); stiffness −16 to +14% (19 values); optical permittivity −6 to −3% (3 values).", "Most alloys' measured values are films' or resonators', and laboratories differ by up to about half, so that error may not all be the method's. Strained films, GaN's piezoelectric constants and hosts other than AlN, GaN and ZnO weren't checked against measurements.", "Against denser k-meshes, in three alloys, the semilocal permittivities, stiffnesses and e33 moved by 0.2% at most, and the shears' e by under 2%.", "In 8 polar cells VASP, along our DFT code's patterns of shifts, differed on average by 12.6% in the ions' part of ε33, 1.2% in e33 and 0.3% in C33.", "In 12 nitride alloys, the standard deviation between two or three quasi-random arrangements was 0 to 8% in e33, 1 to 12% in d33f and 0 to 5% in ε33."], "phases": {"wurtzite": {"static_permittivity_33": {"r²SCAN+rVV10": 11.41, "r²SCAN": 11.47, "PBEsol": 12.16, "LDA": 11.88, "HSE06": 11.39}, "static_permittivity_11": {"r²SCAN+rVV10": 9.41, "r²SCAN": 9.43, "PBEsol": 9.94, "LDA": 9.76, "HSE06": 9.27}, "optical_permittivity_33": {"r²SCAN+rVV10": 4.97, "r²SCAN": 4.95, "PBEsol": 5.44, "LDA": 5.35, "HSE06": 4.8}, "optical_permittivity_11": {"r²SCAN+rVV10": 4.85, "r²SCAN": 4.83, "PBEsol": 5.29, "LDA": 5.21, "HSE06": 4.68}, "e33_C_per_m2": {"r²SCAN+rVV10": 1.58, "r²SCAN": 1.53, "PBEsol": 1.7, "LDA": 1.77, "HSE06": 1.61}, "e31_C_per_m2": {"r²SCAN+rVV10": -0.69, "r²SCAN": -0.66, "PBEsol": -0.72, "LDA": -0.75, "HSE06": -0.69}, "e15_C_per_m2": {"r²SCAN+rVV10": -0.41, "r²SCAN": -0.39, "PBEsol": -0.42, "LDA": -0.44, "HSE06": -0.4}, "d33_pm_per_V": {"r²SCAN+rVV10": 8.0, "r²SCAN": 7.7, "PBEsol": 9.7, "LDA": 9.7, "HSE06": 8.3}, "d31_pm_per_V": {"r²SCAN+rVV10": -3.6, "r²SCAN": -3.4, "PBEsol": -4.3, "LDA": -4.3, "HSE06": -3.7}, "d15_pm_per_V": {"r²SCAN+rVV10": -4.5, "r²SCAN": -4.2, "PBEsol": -4.9, "LDA": -5.1, "HSE06": -4.3}, "d33f_pm_per_V": {"r²SCAN+rVV10": 5.24, "r²SCAN": 5.09, "PBEsol": 6.17, "LDA": 6.1, "HSE06": 5.4}, "e31f_C_per_m2": {"r²SCAN+rVV10": -1.29, "r²SCAN": -1.24, "PBEsol": -1.43, "LDA": -1.49, "HSE06": -1.32}, "thickness_coupling_kt2_percent": {"r²SCAN+rVV10": 7.6, "r²SCAN": 7.1, "PBEsol": 8.9, "LDA": 9.3, "HSE06": 7.9}, "C33_GPa": {"r²SCAN+rVV10": 302, "r²SCAN": 301, "PBEsol": 276, "LDA": 290, "HSE06": 297}, "C11_GPa": {"r²SCAN+rVV10": 312, "r²SCAN": 312, "PBEsol": 293, "LDA": 306, "HSE06": 312}, "C12_GPa": {"r²SCAN+rVV10": 137, "r²SCAN": 134, "PBEsol": 132, "LDA": 140, "HSE06": 135}, "C13_GPa": {"r²SCAN+rVV10": 115, "r²SCAN": 113, "PBEsol": 114, "LDA": 121, "HSE06": 115}, "C44_GPa": {"r²SCAN+rVV10": 92, "r²SCAN": 92, "PBEsol": 85, "LDA": 88, "HSE06": 93}, "sound_speed_along_c_km_per_s": {"r²SCAN+rVV10": 8.5, "r²SCAN": 8.49, "PBEsol": 8.2, "LDA": 8.32, "HSE06": 8.46}, "gap_eV": {"r²SCAN+rVV10": 3.71, "r²SCAN": 3.74, "PBEsol": 3.1, "LDA": 3.23, "HSE06": 4.45}, "lattice_constants_A": {"r²SCAN+rVV10": [3.227, 5.106], "r²SCAN": [3.232, 5.115], "PBEsol": [3.234, 5.103], "LDA": [3.208, 5.061], "HSE06": [3.231, 5.101]}, "what_explains_them_in_r²SCAN+rVV10": {"c_over_a": 1.582, "mean_u": 0.3852, "least_and_most_buckling_of_a_column_A": [0.18, 0.71], "volume_per_cation_site_A3": 23.03, "density_g_per_cm3": 4.521, "by_element": {"Al": {"coordination": 4.0, "bond_A": 1.909, "bader_charge_e": 2.49, "born_charge_11_33_e": [2.59, 2.71], "shift_against_N_pm_per_MV_per_cm": 0.25, "shift_against_N_pm_per_percent_of_strain": 0.82}, "Gd": {"coordination": 4.0, "bond_A": 2.238, "bader_charge_e": 1.87, "born_charge_11_33_e": [3.22, 3.42], "shift_against_N_pm_per_MV_per_cm": 0.42, "shift_against_N_pm_per_percent_of_strain": 2.24}, "N": {"coordination": 3.6, "bond_A": 1.924, "bader_charge_e": -2.39, "born_charge_11_33_e": [-2.7, -2.83]}}, "largest_shear_stress_that_the_held_shape_leaves_GPa": 0.8, "effective_polar_frequency_11_33_per_cm": [589, 519], "ions'_part_of_the_permittivity_33": {"linear": 6.44, "between fields of ±1 MV/cm": 6.43}, "with_the_ions_clamped": {"e33_C_per_m2": -0.54, "C33_GPa": 410}, "ions'_part_of_e33_C_per_m2": {"linear": 2.12, "between strains of ±0.5%": 2.12}}}}, "changes": {"from": "AlN, stress-free", "the wurtzite phase's static permittivity along c": {"r²SCAN+rVV10": 2.26, "r²SCAN": 2.3, "PBEsol": 2.37, "LDA": 2.35, "HSE06": 2.24, "methods_agree_on_the_sign": "yes"}, "the wurtzite phase's e33, in C/m²": {"r²SCAN+rVV10": 0.07, "r²SCAN": 0.07, "PBEsol": 0.11, "LDA": 0.13, "HSE06": 0.08, "methods_agree_on_the_sign": "yes"}, "the wurtzite phase's d33 with its plane clamped, in pm/V": {"r²SCAN+rVV10": 1.32, "r²SCAN": 1.28, "PBEsol": 1.69, "LDA": 1.67, "HSE06": 1.38, "methods_agree_on_the_sign": "yes"}, "the wurtzite phase's thickness coupling kt², in %": {"r²SCAN+rVV10": 0.8, "r²SCAN": 0.7, "PBEsol": 1.3, "LDA": 1.4, "HSE06": 0.8, "methods_agree_on_the_sign": "yes"}, "the wurtzite phase's C33, in GPa": {"r²SCAN+rVV10": -82, "r²SCAN": -83, "PBEsol": -78, "LDA": -81, "HSE06": -84, "methods_agree_on_the_sign": "yes"}}, "r²SCAN+rVV10_structure_of_the_wurtzite_phase": {"cell_A": [[9.682, 0.0, 0.0], [0.0, 11.18, 0.0], [0.0, 0.0, 10.211]], "fractional_positions": {"Al": "0.0030 0.0003 0.9991; 0.1612 0.2469 0.9972; 0.9962 0.1608 0.2460; 0.1612 0.4076 0.2439; 0.9917 0.0001 0.5000; 0.1526 0.2516 0.4958; 0.9962 0.1657 0.7486; 0.1600 0.4075 0.7543; 0.0099 0.5051 0.9942; 0.1578 0.7554 0.0039; 0.0049 0.6761 0.2484; 0.1559 0.9256 0.2464; 0.9936 0.5000 0.5089; 0.1510 0.7591 0.5027; 0.9946 0.6688 0.7503; 0.1542 0.9218 0.7556; 0.3273 0.9991 0.0008; 0.4986 0.2519 0.0070; 0.3279 0.1757 0.2433; 0.5092 0.3994 0.2482; 0.5067 0.2437 0.4914; 0.3273 0.1573 0.7533; 0.3292 0.4893 0.0154; 0.4968 0.7532 0.9978; 0.5045 0.9275 0.2548; 0.5117 0.7558 0.5139; 0.4997 0.9198 0.7517; 0.8328 0.2525 0.9909; 0.6715 0.1593 0.2565; 0.6760 0.9964 0.5015; 0.8331 0.2491 0.5078; 0.6674 0.1621 0.7408; 0.8415 0.4195 0.7529; 0.6656 0.5003 0.9990; 0.8462 0.7508 0.9955; 0.8420 0.9198 0.2558; 0.6780 0.5005 0.5141; 0.8354 0.7489 0.5091; 0.6775 0.6734 0.7544; 0.8419 0.9144 0.7461", "Gd": "0.3304 0.0063 0.4918; 0.5080 0.3973 0.7510; 0.3277 0.6725 0.2402; 0.3289 0.4894 0.4788; 0.3252 0.6719 0.7491; 0.6703 0.0035 0.9946; 0.8476 0.4119 0.2489; 0.6700 0.6752 0.2482", "N": "0.9972 0.0043 0.1864; 0.1556 0.2459 0.1836; 0.9927 0.1631 0.4381; 0.1254 0.4051 0.4261; 0.9971 0.0058 0.6876; 0.1617 0.2440 0.6890; 0.9972 0.1649 0.9359; 0.1665 0.4107 0.9424; 0.0319 0.5204 0.1769; 0.1461 0.7716 0.1846; 0.9959 0.6630 0.4401; 0.1383 0.9129 0.4297; 0.0049 0.5014 0.6974; 0.1347 0.7676 0.6861; 0.0050 0.6661 0.9352; 0.1645 0.9187 0.9441; 0.3301 0.0069 0.2006; 0.5061 0.2362 0.1920; 0.3272 0.2021 0.4261; 0.5360 0.4039 0.4404; 0.3245 0.9930 0.7105; 0.4936 0.2099 0.6718; 0.3322 0.1676 0.9442; 0.4950 0.4171 0.9662; 0.3362 0.4672 0.2071; 0.4995 0.7819 0.1750; 0.3319 0.6945 0.4731; 0.5242 0.9095 0.4393; 0.3153 0.4822 0.6931; 0.5246 0.7621 0.6967; 0.3274 0.6599 0.9805; 0.4771 0.9094 0.9336; 0.6736 0.9983 0.2137; 0.8304 0.2248 0.1763; 0.6739 0.1616 0.4443; 0.8340 0.4147 0.4693; 0.6735 0.9970 0.6982; 0.8324 0.2511 0.6945; 0.6607 0.1958 0.9228; 0.8400 0.4208 0.9469; 0.6529 0.4891 0.1800; 0.8573 0.7651 0.1805; 0.6698 0.6640 0.4676; 0.8353 0.9115 0.4458; 0.6887 0.5121 0.7003; 0.8371 0.7519 0.6943; 0.6698 0.6703 0.9483; 0.8589 0.9072 0.9294"}}, "run_times": ["one phase's search with PET-MAD, and its r²SCAN+rVV10 relaxations in our DFT code (96 atoms): 171 s on 4 vCPUs (AMD EPYC).", "one phase's search with PET-MAD, and its r²SCAN+rVV10 relaxations in our DFT code (96 atoms): 135 s on 8 vCPUs (AMD EPYC).", "r²SCAN+rVV10 relaxations and responses to fields and strains, for 1 phase, in our DFT code (96 atoms): 811 s on 8 vCPUs (AMD EPYC).", "the phases relaxed again in r²SCAN, in our DFT code, with steps from PET-MAD (96 atoms): 44 s on 4 vCPUs (AMD EPYC).", "r²SCAN relaxations and responses to fields and strains, for 1 phase, in our DFT code (96 atoms): 532 s on 8 vCPUs (AMD EPYC).", "the phases relaxed again in PBEsol, in our DFT code, with steps from PET-MAD (96 atoms): 40 s on 4 vCPUs (AMD EPYC).", "PBEsol relaxations and responses to fields and strains, for 1 phase, in our DFT code (96 atoms): 444 s on 8 vCPUs (AMD EPYC).", "the phases relaxed again in LDA, in our DFT code, with steps from PET-MAD (96 atoms): 44 s on 4 vCPUs (AMD EPYC).", "LDA relaxations and responses to fields and strains, for 1 phase, in our DFT code (96 atoms): 372 s on 8 vCPUs (AMD EPYC).", "HSE06 relaxations and responses to fields and strains, for 1 phase, in our DFT code (96 atoms): 140 s on one H100."]}